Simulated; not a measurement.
{"formula": "Rb2Hg2SnTe4", "space_group": "C2/m", "property": "point defect", "of": {"defect": "Ba on Rb's site"}, "method": {"name": "HSE06 supercell at one k-point, with the atoms held where r²SCAN+rVV10 left them after a search in PBEsol, and corrected for its size", "program": "VASP 6.6.1, with our DFT code for the band gap and the permittivities, and pydefect 0.10.1 for the correction"}, "notes": ["Charges from +1 to −1 were calculated, in a supercell of 54 atoms whose images lie 12.1 Å apart. There, at one mean-value k-point, away from Γ, VASP relaxed ten defect structures with PBEsol, and then, with r²SCAN+rVV10, the best at each charge that the defect held. A relaxation stops, often at its first step in the second functional, once it is predicted to gain under 4 meV more in the first or 8 meV in the second, and that gain is counted. One that runs out of steps may have up to 50 meV left. The size correction (after Kumagai and Oba) uses a static permittivity of 11 to 76 by axis.", "Only the nearest neighbours are listed, so longer bonds may be left out.", "A shallow level's depth isn't the hybrid's own, since the model takes its mass and permittivity from the study in r²SCAN."], "caution": "Some of these results are doubtful; see the notes after them.", "values": {"host_band_gap_eV": 0.75, "stable_charges": [1, 0], "transition_levels": [{"charges": "+1/0", "above_valence_band_eV": 0.75, "below_conduction_band_eV": 0.0, "kind": "shallow donor"}]}, "structure": {"cell": {"a": 17.044, "b": 4.646, "c": 8.559, "beta": 109.46}, "sites": [["Rb", "4i", 0.1297, 0, 0.5712], ["Hg", "4i", 0.334, 0, 0.0225], ["Sn", "2a", 0, 0, 0], ["Te", "4i", 0.2006, 0, 0.1894], ["Te", "4i", 0.4922, 0, 0.2533]], "relaxed_in": "r²SCAN+rVV10", "starting_structure": "a calculated one from the Alexandria database"}, "ground_state": {"method": "r²SCAN+rVV10", "program": "our DFT code", "energy_above_hull_meV_per_atom": 28, "magnetic_order": "none"}, "notes_on_the_results": {"notes": ["VASP then ran HSE06 on two of the defect's structures and on the perfect cell, with the atoms held. Those are the states that were stable in r²SCAN or might become so, and the hybrid hasn't tested any other charge. The valence-band top is the perfect cell's highest level, moved by r²SCAN's step from its k-point to the true top, and the gap of 0.7 eV is HSE06's by our DFT code. These values leave out spin–orbit coupling, which hardly changes the ground state's gap.", "As the Fermi level rises through the gap, the defect's charge goes from +1 to 0. (+1/0) is shallow: no deeper state of its electron was found, and a hydrogen-like model with a calculated band mass of 0.34 free-electron masses binds it by under 0.01 eV. No negative state was found to be stable in the gap.", "Counting from the valence-band top, the study from r²SCAN+rVV10's energies, in the same gap, has (+1/0) shallow, under 0.01 eV from the conduction-band bottom by a hydrogen-like model.", "At a charge of +1, it has 7 Te at 3.57 to 3.82 Å, 3 Hg at 4.01 to 4.32 Å and 1 Rb at 4.25 Å, where Rb had 7 Te at 3.74 to 3.84 Å, 3 Hg at 4.05 to 4.25 Å and 1 Rb at 4.18 Å.", "In HSE06 some of the charge is in a band at a charge of 0, so that state is left out.", "At a charge of −1 the extra electrons spread widely from each of the search's usual starting structures that settled in PBEsol, whose conduction band lies too low. So four distorted starting structures were relaxed again at a k-point where that band lies 0.69 eV higher. None gave a settled structure with those electrons localised in the gap. A DX centre isn't ruled out.", "These further numbers aren't settled. A state at a charge of 0 isn't counted, since some of the charge is in a band. If it is counted, then by HSE06's own states, at +1 and 0, (+1/0) lies 0.08 eV inside the conduction band. The energy of so spread an electron depends on the cell. At its one k-point, the perfect crystal's lowest empty level lies 0.22 eV above the conduction-band bottom, and the electron gains up to 0.07 eV by exchange with itself.", "The remaining notes are on the crystal's structure and ground state.", "In r²SCAN+rVV10, a gap as narrow as this crystal's is often half the real one, or less."], "on_the_method": {"known_error": "Twenty donors' levels were 0.13 eV from measured ones on average, but the eight deeper than 0.1 eV were 0.3 off and the worst 1.2."}}, "run_times": {"this_property": ["Our DFT code, r²SCAN single point, 2 runs (9 atoms): 14 s (36 k-points) and 34 s (135 k-points) on 4 vCPUs (Intel Xeon).", "Our DFT code, r²SCAN single point with band energies, 2 runs (9 atoms, 80 k-points): 13 s (bands at 63 k-points) and 17 s (bands at 142 k-points) on 16 vCPUs (Intel Xeon).", "Our DFT code, r²SCAN single point with band energies, 2 runs (9 atoms, 80 k-points): 36 s (bands at 4 k-points) and 46 s (bands at 30 k-points) on 4 vCPUs (Intel Xeon).", "Our DFT code, HSE06 single point with band energies (9 atoms, 72 k-points, bands at 7 k-points): 3.4 min on 32 vCPUs (Intel Xeon).", "Our DFT code, r²SCAN DFPT Γ-point phonons, permittivity and Born charges with their ground state (9 atoms, 80 k-points, 640-point k-mesh for the density and further k-points of its own for the field's response): 5.3 min on 16 vCPUs (Intel Xeon).", "Our DFT code, r²SCAN DFPT Γ-point phonons with their ground state (9 atoms, 288 k-points): 3.2 min on 16 vCPUs (Intel Xeon).", "pydefect, finite-size charge corrections, 10 runs: 2 to 3 s each on 4 vCPUs (AMD EPYC), summing to 22 s.", "Its runs, timed or not, include those on the perfect crystal, and the semilocal search for the defect's structures."]}}